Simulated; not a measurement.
{"formula": "Cs2TiF6", "space_group": "P-3m1", "property": "relaxed structure and formation energy", "method": {"name": "r²SCAN", "program": "dft", "known_error": "On oxides and halides in our tests, it missed measured formation enthalpies by 0.07 eV per atom and volumes by 1% on average. Its competing phases and elements may have used one too. Put on one zero, their energies agreed within 0.13 meV per atom in nine of ten, but about one magnetic run in fifty ended in another state."}, "notes": ["A learned potential took the relaxation's first steps, and DFT finished it. No distortion of lower symmetry was looked for, except any that an order of spins or orbitals brings, so the crystal may be unstable against one.", "The hull is built from a list of measured and predicted phases of these elements, in the same method. Most of those were relaxed by a learned potential and then loosely by DFT, which in a few left the potential's cell as it was.", "In our tests the cohesive energies of 22 transition metals missed by 0.4 eV per atom on average, and a compound carries its elements' errors in proportion.", "The formation energy is relative to bcc Cs, ω-Ti (lower in r²SCAN than its usual form) and F₂ molecules.", "The gap of a halide in r²SCAN is typically 25 to 35% too narrow, by our tests."], "structure": {"cell": {"a": 6.206, "c": 4.979}, "sites": [["Cs", "2d", "1/3", "2/3", 0.3003], ["Ti", "1a", 0, 0, 0], ["F", "6i", 0.1447, 0.8553, 0.7885]], "relaxed_in": "r²SCAN", "before_relaxation": {"source": "a measured one from the Crystallography Open Database", "space_group": "P-3m1", "cell": {"a": 6.213, "c": 5.004}, "sites": [["Cs", "2d", "1/3", "2/3", 0.3072], ["Ti", "1a", 0, 0, 0], ["F", "6i", 0.144, 0.856, 0.7917]]}}, "values": {"formation_energy_eV_per_atom": -3.55, "energy_above_hull_meV_per_atom": 0, "cohesive_energy_eV_per_atom": 4.81, "band_gap_eV": 5.56, "gap_is_direct": true, "least_direct_gap_eV": 5.56, "density_g_per_cm3": 4.28, "volume_Å3_per_atom": 18.45, "magnetic_order": "none", "dimensions_of_bonding": 3, "is_polar": false, "nearest_neighbours_Å": {"Ti–F": 1.88, "Cs–F": 3.14}, "neighbours": {"Cs": "12 F (6 at 3.14, 3 at 3.17 and 3 at 3.26 Å) [CsF₁₂ anticuboctahedron]", "Ti": "6 F at 1.88 Å [TiF₆ octahedron]", "F": "1 Ti at 1.88 Å and 4 Cs (2 at 3.14, 1 at 3.17 and 1 at 3.26 Å)"}, "shortest_distances_of_other_pairs_Å": {"Cs–Ti": 3.88}, "lowest_mixture_of_other_formulas": [{"formula": "Cs3TiF7", "space_group": "P4/mbm", "share_of_atoms": 0.611, "formation_energy_eV_per_atom": -3.428, "structure_is_from": "the Materials Project"}, {"formula": "CsTiF5", "space_group": "Pmc2_1", "share_of_atoms": 0.389, "formation_energy_eV_per_atom": -3.617, "structure_is_by_analogy": true}], "energy_above_that_mixture_meV_per_atom": -49}, "measured": ["Measured at 295 K: a = 6.213 Å and c = 5.004 Å (Popov et al., Russian Journal of Coordination Chemistry, 2002; COD 1567265). The relaxed volume is 0.7% smaller. In the measured cell, the relaxed fractional coordinates put every atom within 0.04 Å of its measured place.", "Measured: density 4.1 g/cm³.", "Measured: volume 18.59 Å³/atom (295 K, diffraction)."], "notes_on_the_results": {"notes": ["Learned potentials relaxed some other structures of this formula and put them higher, and DFT didn't calculate them, so one may still be lower. The nearest are in space groups P321 and P4_2/mnm, and are estimated to lie about 50 and 65 meV per atom higher.", "The relaxed crystal is itself among the listed phases, and the Materials Project or the COD lists a sample in its space group.", "No moments survive from a start with parallel spins.", "The band gap is direct, at Γ. The conduction bands are as low at L, to within 0.01 eV."]}, "run_times": {"relaxation_and_ground_state": ["r²SCAN single point, 2 runs (9 atoms): 6 s (80 k-points, spin-polarised) and 8 s (252 k-points) on 4 vCPUs (AMD EPYC).", "r²SCAN relaxation (9 atoms, 80 k-points, 6 steps): 10 s on 4 vCPUs (AMD EPYC).", "r²SCAN single point with band energies, 2 runs (9 atoms, 80 k-points): 8 s (bands at 68 k-points) and 8 s (bands at 33 k-points) on 4 vCPUs (AMD EPYC).", "Together these used 2.7 vCPU-minutes."]}}